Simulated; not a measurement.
{"formula": "K3NaO(NO2)2", "space_group": "Immm", "property": "relaxed structure and formation energy", "method": {"name": "r²SCAN", "program": "dft", "known_error": "On oxides and halides in our tests, it missed measured formation enthalpies by 0.07 eV per atom and volumes by 1% on average. Its competing phases and elements may have used any of our builds. Put on one zero, their energies agreed within 0.13 meV per atom in nine of ten, but about one magnetic run in fifty ended in another state."}, "notes": ["A learned potential took the relaxation's first steps, and DFT finished it. No distortion of lower symmetry was looked for, except any that an order of spins or orbitals brings, so the crystal may be unstable against one.", "The hull is built from a list of measured and predicted phases of these elements, in the same method. Most of those were relaxed by a learned potential and then loosely by DFT, which in a few left the potential's cell as it was.", "A label such as K1 counts that element's sites, in the structure's order.", "The formation energy is relative to bcc K, bcc Na, N₂ molecules and O₂ molecules.", "Our list of phases has no other structure of this formula, so none was compared."], "caution": "Some of these results are doubtful; see the notes after them.", "values": {"formation_energy_eV_per_atom": -1.034, "energy_above_hull_meV_per_atom": 55, "cohesive_energy_eV_per_atom": 3.53, "band_gap_eV": 0.67, "gap_is_direct": true, "least_direct_gap_eV": 0.67, "density_g_per_cm3": 2.1, "volume_Å3_per_atom": 17.89, "magnetic_order": "none", "dimensions_of_bonding": 3, "is_polar": false, "nearest_neighbours_Å": {"N–O": 1.26, "Na–O": 2.23, "K–O": 2.63}, "neighbours": {"K1": "2 O at 2.75 Å and 4 N at 2.98 Å [KO₂N₄ octahedron, angles 83 to 97°]", "K2": "7 O (1 at 2.63, 4 at 2.79 and 2 at 2.96 Å)", "Na": "6 O (2 at 2.23 and 4 at 3.14 Å, the nearest two 180° apart)", "N": "2 O at 1.26 Å (116° apart) and 2 K at 2.98 Å", "O1": "2 Na at 2.23 Å (180° apart) and 4 K (2 at 2.63 and 2 at 2.75 Å)", "O2": "1 N at 1.26 Å, 3 K (2 at 2.79 and 1 at 2.96 Å) and 1 Na at 3.14 Å"}, "shortest_distances_of_other_pairs_Å": {"Na–N": 3.38, "K–Na": 3.44, "K–K": 3.8}, "lowest_mixture_of_other_formulas": [{"formula": "K3NO4", "space_group": "Pnma", "share_of_atoms": 0.582, "formation_energy_eV_per_atom": -1.158, "structure_is_from": "the Materials Project"}, {"formula": "K3Na3N2O8", "space_group": "Pbcn", "share_of_atoms": 0.291, "formation_energy_eV_per_atom": -1.169, "structure_is_from": "the Materials Project"}, {"formula": "N2", "space_group": "Pa-3", "share_of_atoms": 0.073, "formation_energy_eV_per_atom": -0.016, "structure_is_from": "the Materials Project"}, {"formula": "Na2O", "space_group": "Fm-3m", "share_of_atoms": 0.054, "formation_energy_eV_per_atom": -1.356, "structure_is_from": "the Materials Project"}], "energy_above_that_mixture_meV_per_atom": 55}, "structure": {"cell": {"a": 4.456, "b": 5.493, "c": 16.077}, "sites": [["K", "2a", 0, 0, 0], ["K", "4j", 0.5, 0, 0.3366], ["Na", "2c", 0.5, 0.5, 0], ["N", "4j", 0.5, 0, 0.1231], ["O", "2d", 0.5, 0, 0.5], ["O", "8l", 0, 0.3064, 0.3354]], "relaxed_in": "r²SCAN", "before_relaxation": {"source": "a calculated one, made by putting other elements into a structure from the Materials Project or the Crystallography Open Database and relaxing it with the learned potential PET-OMat", "space_group": "Immm", "cell": {"a": 4.478, "b": 5.668, "c": 16.438}, "sites": [["K", "2a", 0, 0, 0], ["K", "4j", 0.5, 0, 0.3366], ["Na", "2c", 0.5, 0.5, 0], ["N", "4j", 0.5, 0, 0.1236], ["O", "2d", 0.5, 0, 0.5], ["O", "8l", 0, 0.3097, 0.3352]]}}, "notes_on_the_results": {"notes": ["With a gap as narrow as this crystal's, r²SCAN can put the wrong valley lowest, as it does in Ge.", "Through its 6 O, Na shares corners with 2 Na (Na–O–Na 180°). That count leaves out K and N.", "No moments survive from a start with parallel spins.", "The band gap is direct, at a point near k = (0.45, 0, 0.95). The valence bands are as high at the zone-boundary point k = (0.5, 0, 0.5), to within 0.01 eV. Here k is in the reciprocal axes of the conventional cell.", "At its size, the gap in r²SCAN is typically 20 to 40% too narrow, by our tests, and can be under half the real one."]}, "run_times": {"relaxation_and_ground_state": ["r²SCAN single point, 2 runs (11 atoms): 15 s (48 k-points, spin-polarised) and 17 s (240 k-points) on 4 vCPUs (Intel Xeon).", "r²SCAN relaxation (11 atoms, 128 k-points, 7 steps): 7 s on 16 vCPUs (Intel Xeon).", "r²SCAN single point with band energies (11 atoms, 144 k-points, bands at 110 k-points): 9 s on 16 vCPUs (Intel Xeon).", "r²SCAN single point with band energies (11 atoms, 144 k-points, bands at 16 k-points): 20 s on 4 vCPUs (Intel Xeon).", "Together these used 7.7 vCPU-minutes."]}}